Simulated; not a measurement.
{"film": "amorphous Ga–Zn oxide (Ga:Zn = 1:1)", "defect": "an oxygen vacancy", "method": "Plane-wave PAW DFT in VASP 6.6.1, with the potentials In_d, Ga_d_GW, Zn, O and H, at 450 eV, in a periodic amorphous cell of about 72 metal atoms, made self-consistent at the one k-point (¼, ¼, ¼). Each run begins with a rough one in PBEsol, which in a charged cell gives a BRMIX warning, as it starts from neutral atoms. Every run is a single point at a structure that r²SCAN relaxed in our DFT code, in a cell that a learned potential had quenched. A defect's structure is a minimum from a search about one site. It needn't be the lowest there, nor its charge the stable one. The cell has one defect for about 100 O, and a uniform background cancels any charge. Its O are matched to the perfect film's by the least movement, which also names any vacant site, and a distance from the defect is from the nearest of that site and its H. The O K edge is the absorption of X-rays by one O's 1s electron, in the dipole approximation, as the mean of three polarisations. The cell is made self-consistent, without spin, with a whole 1s electron or half of one taken from that O and from the cell, in the meta-GGA r²SCAN or LAK. With that density held, the empty levels are found at four special k-points. A line's energy is its level, plus the cost in total energy of the whole hole in the same functional, plus one constant for each method, which puts crystalline ZnO's highest peak at 537.6 eV, the median of seven published spectra, which span 1.1 eV. Lines are Gaussians, 1 eV wide at half height, and there are no vibrations or excitations of a second electron. Everything is for 528 to 548 eV. The edge is where the cross-section first reaches 0.25 Mb, the mean energy is weighted by it, and a peak is a maximum that stands out by 3% of the highest. An initial-state shift is the depth of r²SCAN's 1s level with no hole, less the mean in the perfect cell. For that, the levels of the half of the atoms that lie furthest from the defect are aligned with the perfect cell's. The O is the hydroxyl's, or at a vacancy the one within 4 Å whose level the vacancy changes most, up or down. It's compared with the O at the same site of the perfect film. A film's spectrum would be the mean over all its O. The initial-state shifts aren't corrected for the charged defect's periodic images or background. In, Ga and Zn count as bonded to O within 2.65, 2.35 and 2.5 Å, and to H within 2.45, 2.2 and 2.25, and H to O within 1.3.", "film's_making": "The film is modelled by 8 cubic, periodic and stoichiometric cells of 162 atoms, with no surface and no hydrogen of their own. A learned potential cooled each from a melt, at 10 K/ps from 1,900 to 700 K, at no pressure. r²SCAN relaxed the cells to zero pressure, though a cube keeps a shear stress of about 1 GPa, and aged them: it put a vacancy (neutral, and +2) or a proton at each O, or a hydride beside each metal atom, relaxed, undid that and relaxed again, and kept any form that was over 0.04 eV lower with no O–O or metal–metal bond. A wider search can still find lower ones. A sputtered or ALD film isn't made so, and its structure may differ.", "known_errors": "At three sites in r²SCAN with a whole hole, a 3×3×3 mesh in place of the four k-points changed the cross-section by 1% on average, and moved the edge and peaks by at most 0.1 eV, though a faint peak can come or go. No larger cell was tried, and no second code has repeated a spectrum.", "lab_check": "Six measured peaks of crystalline β-Ga₂O₃, In₂O₃ and Mg(OH)₂ were compared with our nearest ones. On the scale that we had fixed beforehand, from the highest peaks of ZnO and MgO, r²SCAN's with a whole hole were 1.0 eV off on average, or 30% of the peaks' spacing, which misses our bar of 15%. That matched different peaks of MgO, so after seeing the spectra we set the scale here on ZnO alone. On it the miss is 0.5 eV (15%) with a whole hole in either functional, which is no fresh test. Half a hole does as well on the oxides, but gives no separate first peak in the hydroxide. The heights weren't checked, and we found no measured spectrum of a film like these or of a defect.", "series": "O K edges: oxygen vacancies in amorphous Ga–Zn oxide (Ga:Zn = 1:1)", "cell": {"name": "cell 1, site 151", "atoms_with_no_defect": "Ga36 Zn36 O90", "side_Å": 12.61, "film's_density_g/cm³": 5.17}, "charge": "+2", "metals_about_the_vacant_site_in_the_perfect_film": "Ga2Zn2", "atoms_within_4_Å_of_the_defect_or_described_below,_by_their_numbers_in_this_cell,_xyz_in_Å": "the vacant site: 0.00 0.00 0.00; Ga 15: -0.56 -1.57 -0.56; O 107: -1.74 -0.07 -0.81; O 132: 0.59 -2.02 0.80; Ga 29: -1.24 1.73 -1.00; Zn 56: 2.00 1.03 -1.10; O 145: 0.44 2.02 -1.80; O 77: -1.34 2.33 0.69; Zn 45: -1.02 1.33 2.21; Zn 59: 1.49 -0.88 2.26; O 130: 0.93 1.20 2.49; O 113: 0.31 -2.10 -2.11; O 106: 2.95 1.55 0.34; O 76: 2.53 -0.34 -2.29; O 119: -1.82 -2.82 -0.90; O 151: -0.08 -1.40 3.31; Ga 27: -3.68 -0.32 -0.47; Zn 60: 0.56 1.09 -3.58; Zn 36: 2.18 2.64 1.64; Ga 18: 2.07 -2.11 -2.63", "about_this_form": ["The film doesn't go back once this defect is undone, so its changes include a lasting rearrangement."], "O": "atom 107", "is": "the most changed O within 4 Å", "neighbours_(and_how_many_O_each_metal_has)": "Ga at 1.88 Å (4 O), Ga at 1.92 Å (4 O), Ga at 1.98 Å (4 O)", "from_the_defect_Å": 1.92, "in_the_perfect_film": "Ga at 1.81 Å (4 O), Ga at 1.85 Å (4 O), Zn at 1.98 Å (5 O)", "moved_from_there_Å": 1.15, "initial-state_shift_in_r²SCAN_eV": 1.02, "of_which_the_change_from_the_perfect_film_eV": 1.02, "absorption_in_the_perfect_film": {"cross-section_in_Mb_at_every_0.5_eV_from_528_eV": {"r²SCAN, whole hole": "0.00 0.00 0.00 0.00 0.00 0.00 0.01 0.05 0.14 0.26 0.41 0.65 0.84 0.95 0.98 0.97 0.97 1.01 1.03 0.88 0.78 0.78 0.70 0.62 0.63 0.68 0.62 0.50 0.38 0.32 0.31 0.29 0.26 0.26 0.31 0.36 0.36 0.35 0.35 0.38 0.40", "r²SCAN, half a hole": "0.00 0.00 0.00 0.00 0.00 0.00 0.02 0.07 0.14 0.23 0.35 0.50 0.67 0.81 0.89 0.90 0.92 1.13 1.25 1.08 1.01 1.03 0.93 0.86 0.91 0.90 0.80 0.65 0.52 0.47 0.41 0.34 0.32 0.35 0.41 0.43 0.41 0.39 0.39 0.43 0.45", "LAK, whole hole": "0.00 0.00 0.00 0.00 0.00 0.00 0.01 0.07 0.16 0.26 0.43 0.66 0.82 0.92 0.95 0.94 0.95 0.99 0.99 0.82 0.75 0.76 0.67 0.59 0.61 0.67 0.62 0.49 0.36 0.31 0.30 0.28 0.25 0.26 0.30 0.35 0.36 0.36 0.37 0.38 0.38"}, "peaks_in_eV_(and_Mb)": {"r²SCAN, whole hole": "536.8 (1.04), 540.5 (0.68)", "r²SCAN, half a hole": "536.9 (1.26), 540.2 (0.92), 545.4 (0.43)", "LAK, whole hole": "536.7 (1.01), 540.5 (0.67)"}, "edge_eV": {"r²SCAN, whole hole": 532.47, "r²SCAN, half a hole": 532.61, "LAK, whole hole": 532.45}, "mean_energy_eV": {"r²SCAN, whole hole": 538.7, "r²SCAN, half a hole": 539.13, "LAK, whole hole": 538.68}}, "absorption_with_the_defect": {"cross-section_in_Mb_at_every_0.5_eV_from_528_eV": {"r²SCAN, whole hole": "0.00 0.00 0.00 0.00 0.00 0.00 0.00 0.02 0.07 0.21 0.61 1.12 1.18 1.03 1.07 1.10 1.00 0.85 0.75 0.72 0.65 0.52 0.47 0.46 0.50 0.57 0.65 0.62 0.52 0.44 0.37 0.36 0.36 0.34 0.34 0.35 0.33 0.29 0.28 0.28 0.29", "r²SCAN, half a hole": "0.00 0.00 0.00 0.00 0.00 0.00 0.00 0.03 0.10 0.24 0.50 0.84 0.97 1.00 1.10 1.17 1.16 1.10 1.09 1.03 0.81 0.70 0.65 0.60 0.60 0.69 0.78 0.79 0.72 0.58 0.49 0.47 0.43 0.41 0.42 0.40 0.36 0.34 0.32 0.32 0.34", "LAK, whole hole": "0.00 0.00 0.00 0.00 0.00 0.00 0.01 0.04 0.10 0.25 0.70 1.13 1.09 0.99 1.06 1.07 0.96 0.81 0.72 0.69 0.60 0.48 0.45 0.45 0.49 0.56 0.63 0.61 0.51 0.44 0.37 0.35 0.34 0.32 0.33 0.34 0.32 0.29 0.28 0.28 0.29"}, "peaks_in_eV_(and_Mb)": {"r²SCAN, whole hole": "533.8 (1.21), 535.3 (1.11), 541.1 (0.66)", "r²SCAN, half a hole": "535.6 (1.17), 541.3 (0.80)", "LAK, whole hole": "533.6 (1.16), 535.2 (1.08), 541.1 (0.64)"}, "edge_eV": {"r²SCAN, whole hole": 532.58, "r²SCAN, half a hole": 532.54, "LAK, whole hole": 532.49}, "mean_energy_eV": {"r²SCAN, whole hole": 538.47, "r²SCAN, half a hole": 538.83, "LAK, whole hole": 538.41}}, "change_from_the_perfect_film_eV": {"edge": {"r²SCAN, whole hole": 0.11, "r²SCAN, half a hole": -0.07, "LAK, whole hole": 0.04}, "mean energy": {"r²SCAN, whole hole": -0.23, "r²SCAN, half a hole": -0.3, "LAK, whole hole": -0.27}}, "run_times": ["r²SCAN ground state, with core levels and field gradients, in VASP, 2 runs (161 to 162 atoms): 347 to 800 s each on 16 vCPUs (AMD EPYC).", "r²SCAN single point with a core hole, and its absorption at that density, in VASP, 2 runs (161 to 162 atoms): 1,327 to 3,946 s each on 16 vCPUs (AMD EPYC, Intel Xeon).", "r²SCAN single point with half a core hole, and its absorption at that density, in VASP, 2 runs (161 to 162 atoms): 1,462 to 1,469 s each on 16 vCPUs (AMD EPYC).", "LAK single point with a core hole, and its absorption at that density, in VASP, 2 runs (161 to 162 atoms): 1,129 to 1,974 s each on 16 vCPUs (AMD EPYC, Intel Xeon).", "LAK ground state, with core levels and field gradients, in VASP, 2 runs (161 to 162 atoms): 562 to 633 s each on 16 vCPUs (AMD EPYC, Intel Xeon)."]}